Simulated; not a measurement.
{"formula": "Rb4Ac3PuS8", "space_group": "R-3m", "property": "band gap", "method": {"name": "HSE06, without phonons or spin–orbit coupling", "program": "dft", "known_error": "We have no test on such magnets, and in our tests on four magnetic dioxides of actinides HSE06 missed the measured gap by 0.3 eV on average."}, "notes": ["Whether the gap is direct is left open, since the calculated cell is nearly 4 copies of a smaller one, whose bands it folds together.", "Spin–orbit coupling, which is left out, splits a partly filled f shell, and may change this gap markedly.", "The remaining notes are on the crystal's structure and ground state.", "A partly filled 5f shell has several states in r²SCAN, and a calculation can end in one that is up to 0.1 eV per atom above the lowest, with another gap and another ranking of the magnetic orders.", "r²SCAN puts the filled 5f levels of plutonium too high and the empty ones too low, so the real gap may be much wider than r²SCAN's.", "r²SCAN+rVV10 can choose the wrong magnetic order, or give one to a crystal that really has none."], "caution": "The crystal's structure or ground state is in some doubt; see the notes after the results.", "values": {"band_gap_eV": 2.84, "gap_type": null, "least_direct_gap_eV": null, "band_gap_with_spin_orbit_eV": null}, "structure": {"cell": {"a": 8.741, "c": 22.847}, "sites": [["Rb", "3a", 0, 0, 0], ["Rb", "9e", 0.5, 0, 0], ["Ac", "9d", 0.5, 0, 0.5], ["Pu", "3b", 0, 0, 0.5], ["S", "6c", 0, 0, 0.2365], ["S", "18h", 0.1603, 0.8397, 0.5674]], "relaxed_in": "r²SCAN+rVV10", "starting_structure": "a calculated one from the Alexandria database"}, "ground_state": {"method": "r²SCAN+rVV10", "program": "dft", "energy_above_hull_meV_per_atom": 10, "band_gap_eV": 0.97, "band_gap_with_spin_orbit_eV": 0.85, "magnetic_order": "ferromagnetic", "kind_of_order_is_decided_in_this_method": false}, "notes_on_the_results": {"notes": ["HSE06 with spin–orbit coupling isn't set up here for magnets. The change that the coupling makes in r²SCAN+rVV10 would leave a gap of 2.71 eV, but what it does to this partly filled shell there needn't hold in HSE06.", "The remaining notes are on the crystal's structure and ground state.", "The ground state's moments on plutonium are the spins alone, without the orbital moments that spin–orbit coupling brings. The real moments on plutonium, and their order, may be quite different, or they may vanish.", "The magnetic order is undecided, since the lowest states are too close to rank with confidence."]}, "run_times": {"this_property": ["HSE06 single point with band energies, 2 runs (16 atoms, 2×2×2 k-mesh, bands at 1 k-point, spin-polarised): 3.2 to 5.0 min each on 32 vCPUs (Intel Xeon).", "PBEsol+U single point, 2 runs (16 atoms, 9 k-points, spin-polarised): 21 to 45 s each on 4 vCPUs (Intel Xeon).", "PBEsol+U search for the lowest filling of the orbitals (16 atoms, 9 k-points, spin-polarised, light settings): 1.7 min on 4 vCPUs (Intel Xeon).", "Together these used 4.6 vCPU-hours."]}}